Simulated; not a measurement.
{"formula": "Ce5Cr2S12", "space_group": "C2/m", "property": "band gap", "method": {"name": "HSE06, without phonons or spin–orbit coupling", "program": "dft", "known_error": "In our tests on 44 magnetic insulators of 3d metals, HSE06 missed the measured gap, mostly an edge of absorption, by 0.7 eV on average, and was usually too wide."}, "notes": ["The least direct gap is taken within one spin.", "HSE06's band edges were sought on its k-mesh, at points where the ground state's bands lie at or near their edges, and where its own levels pointed to a narrower gap. So a place that symmetry doesn't fix is usually taken from those bands, and is only rough.", "HSE06 can open a false gap in a magnetic chalcogenide, pnictide or intermetallic compound of V, Cr, Fe, Co or Ni that is really a metal, or make a real gap far too wide: in one of our tests three times the measured one.", "Coordinates of k are in the reciprocal axes of the conventional cell.", "The remaining notes are on the crystal's structure and ground state.", "r²SCAN leaves the 4f electron of trivalent Ce at the Fermi level, which can make an insulator a metal. A partly filled 4f shell has several states in r²SCAN, and a calculation can end in one that is up to 0.1 eV per atom above the lowest.", "Without a U, r²SCAN can turn an insulating sulfide or selenide with moments into a metal, as r²SCAN did GaV₄S₈ in our tests, though most such metals had no gap in HSE06 either.", "r²SCAN can give a metal moments that are too large, or that the real one lacks, and can choose the wrong order."], "structure": {"cell": {"a": 15.275, "b": 7.047, "c": 8.609, "beta": 106.63}, "sites": [["Ce", "2a", 0, 0, 0], ["Ce", "4i", 0.3049, 0, 0.1532], ["Ce", "4i", 0.3137, 0, 0.6554], ["Cr", "4h", 0, 0.2482, 0.5], ["S", "4i", 0.0009, 0, 0.3125], ["S", "4i", 0.4977, 0, 0.3044], ["S", "8j", 0.15, 0.2486, 0.0722], ["S", "8j", 0.1641, 0.2508, 0.5842]], "relaxed_in": "r²SCAN", "starting_structure": "a calculated one from the Alexandria database"}, "values": {"band_gap_eV": 0.38, "gap_type": "indirect", "valence_top_at": "zone-boundary point k = (0, 0, 0.5)", "conduction_bottom_at": "zone-boundary point k = (1, 0, 0)", "least_direct_gap_eV": 0.46, "least_direct_gap_at": "near k = (0, 0.31, 0.5)"}, "ground_state": {"method": "r²SCAN", "program": "dft", "energy_above_hull_meV_per_atom": 27, "band_gap_eV": 0.0, "magnetic_order": "ferromagnetic"}, "notes_on_the_results": {"notes": ["Both edges belong to the majority spin."]}, "run_times": {"this_property": ["HSE06 single point with band energies, 5 runs (19 atoms, 48 k-points, spin-polarised): from 38 min to 61 min (both of those: bands at 8 k-points) on 32 vCPUs (Intel Xeon), summing to 4.1 h.", "PBEsol+U single point, with its SCF unconverged (19 atoms, 9 k-points, spin-polarised): 1.9 min on 4 vCPUs (Intel Xeon).", "PBEsol+U single point, 6 runs (19 atoms, 9 k-points, spin-polarised): 51 s to 11 min each on 4 vCPUs (Intel Xeon), summing to 16 min.", "PBEsol+U search for the lowest filling of the orbitals (19 atoms, 9 k-points, spin-polarised, light settings): 4.0 min on 4 vCPUs (Intel Xeon).", "Together these used 131 vCPU-hours."]}}